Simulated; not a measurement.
{"molecule": "ReH4", "what": "The cross section and rate for the ionisation of rhenium tetrahydride by electrons, with its polarisability, in the gas", "formula": "H4Re", "about": "Each species is calculated as one molecule in vacuum, in its lowest form found. Molecules are chosen to fill series, and some have never been made.", "series": ["The ions of MH4, in the gas", "The ions of ReX4, in the gas", "The ions of ReHₙ, in the gas"], "method": {"structure": "The lowest form found of the neutral, a doublet, from starts that the learned potential OrbMol-v2 proposed. It was relaxed in ωB97X-D3(BJ), in PySCF.", "cross_section": "The binary-encounter-Bethe (BEB) model of Kim and Rudd (Phys. Rev. A 50, 3954), a formula with no fitted constant, on the binding and kinetic energies of Hartree–Fock orbitals from PySCF 2.15.1. Those are in def2-TZVP. The level with the largest share (100%) of the orbital that ωB97X-D3(BJ)'s ion lacks is moved to ωB97M-V's vertical ionisation energy, as is any that lies above that, and the others keep Hartree–Fock's energies, which are often too deep. The rates depend strongly on those levels, so they're rougher than the peak. It's the total over all the ions that a collision gives, but leaves out excitation followed by autoionisation. Orbitals of like energies are listed together. Atoms beyond Ne have that basis uncontracted, and SBKJC core potentials, after Huo and Kim (Chem. Phys. Lett. 319, 576). Ionisation from those cores is left out.", "on_G₀W₀'s_levels": "The same sum, on ωB97X-D3(BJ)'s orbitals in that basis, with their binding energies from PySCF's G₀W₀ (density-fitted, by analytic continuation), and with no level moved. Each estimates a band of the photoelectron spectrum, without spin–orbit coupling, though beyond about 20 eV a real band often breaks up into satellites. Levels that DFT puts deeper than 40 eV only keep DFT's energies, and are marked so. A level's make-up is Löwdin's, in the free atoms' orbitals. Each spin has levels of its own, which only roughly stand for the ion's multiplets.", "dipole_and_polarisability": "ωB97M-V without its VV10 term, in PySCF, with all electrons in x2c-TZVPPall and diffuse functions. The polarisability is the electronic part alone, from the dipole in small static fields."}, "checks_against_measurements": ["On 1 measured peak cross section of a transition metal's compound, BEB on Hartree–Fock's levels is off by 0.30 Å² (2.0%), but that is too few to judge. BEB on G₀W₀'s levels is off by 9.7%.", "The rates, and the cross sections away from the peak, aren't checked.", "On 23 measured first photoelectron bands of transition metals' compounds (mostly closed shells), G₀W₀ is off by a mean of 0.25 eV (2.6%) and at most 0.7 eV, which passes the limit of 5% that was set beforehand. Their deeper levels aren't checked.", "On 16 measured polarisabilities (of hydrides, halides, three metallocenes and OsO4), ωB97M-V is off by a mean of 0.31 Å³ (3.6%), which passes the limit of 6% that was set beforehand, as do its trends. It had no case like this one, so this counts as unchecked."], "vertical_ionisation_energy_eV": {"ωB97M-V": 8.18, "PBE0-D3(BJ)": 8.06, "r²SCAN-D4": 7.98, "B2GP-PLYP-D3(BJ)": 8.12, "CCSD(T)": 8.12}, "Hartree–Fock_orbitals_[binding_eV,kinetic_eV,electrons]": [[9.6, 47.6, 1, "moved to the ionisation energy"], [10.5, 48.9, 1], [11.9, 49.6, 1], [12.7, 24.3, 1], [13.1, 26.8, 5], [14.0, 15.2, 2], [57.3, 53.5, 3], [59.0, 53.0, 2], [60.3, 53.0, 1], [101.0, 39.6, 2]], "BEB_cross_section_Å²": {"10 eV": 0.151, "12 eV": 0.381, "15 eV": 1.36, "20 eV": 3.37, "30 eV": 5.74, "50 eV": 7.25, "70 eV": 7.42, "100 eV": 7.07, "200 eV": 5.5, "500 eV": 3.19, "1000 eV": 1.93}, "its_peak": {"eV": 66, "Å²": 7.42}, "BEB_rate_coefficient_for_Maxwellian_electrons_m³_per_s": {"kT = 2 eV": {"value": 2.6e-16, "with_the_methods'_highest_and_lowest_ionisation_energies": [2.6e-16, 2.8e-16]}, "kT = 3 eV": {"value": 1.9e-15, "with_the_methods'_highest_and_lowest_ionisation_energies": [1.9e-15, 2e-15]}, "kT = 5 eV": {"value": 1.2e-14, "with_the_methods'_highest_and_lowest_ionisation_energies": [1.2e-14, 1.2e-14]}, "kT = 10 eV": {"value": 5.8e-14, "with_the_methods'_highest_and_lowest_ionisation_energies": [5.8e-14, 5.9e-14]}}, "on_G₀W₀'s_levels": {"G₀W₀_levels_[binding_eV,kinetic_eV,electrons,make-up]": [[7.8, 45.8, 1, "100% Re 5d"], [8.4, 46.5, 1, "100% Re 5d"], [9.5, 47.9, 1, "99% Re 5d"], [12.1, 27.5, 3, "57% H 1s, 41% Re 5d"], [12.3, 28.6, 3, "54% H 1s, 44% Re 5d"], [13.3, 15.0, 2, "58% H 1s, 38% Re 6s"], [52.1, 53.4, 5, "98% Re 5p", "DFT's"], [53.4, 53.3, 1, "98% Re 5p", "DFT's"], [90.4, 40.3, 2, "97% Re 5s", "DFT's"]], "BEB_cross_section_Å²": {"8 eV": 0.0152, "10 eV": 0.36, "12 eV": 0.815, "15 eV": 2.29, "20 eV": 4.54, "30 eV": 7.05, "50 eV": 8.53, "70 eV": 8.63, "100 eV": 8.15, "200 eV": 6.26, "500 eV": 3.6, "1000 eV": 2.16}, "its_peak": {"eV": 62, "Å²": 8.66}, "BEB_rate_coefficient_for_Maxwellian_electrons_m³_per_s": {"kT = 2 eV": 5e-16, "kT = 3 eV": 3.2e-15, "kT = 5 eV": 1.7e-14, "kT = 10 eV": 7.5e-14}, "agreement": "Its first level, at 7.83 eV, is 3% below ωB97M-V's vertical ionisation energy without its spin–orbit shift. Its peak is 17% above that on Hartree–Fock's levels, and its rate at kT = 3 eV is 66% above theirs."}, "in_ωB97M-V": {"dipole_moment_D": 0.0, "mean_polarisability_Å³": 6.96}, "atoms_in_ωB97X-D3(BJ)_Å": "Re 0.000 0.000 0.000; H 0.743 -1.467 -0.038; H 1.075 1.142 0.494; H -1.265 -0.037 1.049; H -0.551 0.358 -1.507", "run_times": ["ωB97X-D3(BJ) relaxations of a neutral species, with its vibrations, and its single points in four functionals and with spin–orbit coupling, and its ions at that structure, its Hartree–Fock orbitals and its dipole in small fields, in PySCF (5 atoms): 355 s on 4 vCPUs (AMD EPYC).", "ωB97X-D3(BJ) single points of a neutral and its cation, with the neutral's Hartree–Fock orbitals and G0W0 levels, in PySCF (5 atoms): 15 s on 4 vCPUs (AMD EPYC)."]}